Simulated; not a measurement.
{"formula": "LaCu7O12", "space_group": "Im-3", "property": "lattice thermal conductivity", "of": {"temperature_K": 300}, "method": {"name": "the phonons' Boltzmann equation with three-phonon, four-phonon and isotope scattering but none by spins, and wave-like tunnelling between branches, on forces from r²SCAN", "program": "The DFT code, phono3py 4.13 and FourPhonon 1.3, with our own scripts for the force constants and the isotopes' scattering", "known_error": "In our test of r²SCAN near 300 K on 44 crystals that are bonded in three dimensions, it lay typically 13% above single crystals' measured values and 50% above polycrystals', and one in ten was off by a factor of 2. None of those was a metal or a magnet, or held hydrogen. Our tests used an earlier version of our scripts."}, "notes": ["The crystal is taken as perfectly ordered, and any mixing of its elements on one kind of site, as in a solid solution, would usually lower the conductivity, and greatly if their masses differ widely.", "The conductivity is a mean over directions, for the perfect lattice as it is at 0 K, whether or not that survives to this temperature.", "The force constants were fitted to the forces in 26 randomly displaced supercells, with Born charges found by perturbation theory with PBEsol+U, on the crystal as relaxed in that, with a U of 7 eV on Cu.", "The forces are those of the antiferromagnetic state that was calculated, at 0 K. Heat that the spins carry is left out, and so is their scattering of phonons. That scattering would lower the lattice's part, above all where the spins are disordered. In our test at 300 K, MnF₂, MnO and MnTe, and NiO and Fe₂O₃ with a U, came out at 0.7 to 1.4 times their measured conductivities, but Cr₂O₃ at 3.4 times.", "The strongest bonds set the cubic forces' share, which says little of a loosely held atom.", "The carriers' medians are weighted by the heat that each mode carries, and that of the free path needn't be the product of the other two. These medians follow whichever modes still carry the heat, so more scattering can raise them.", "Branches are counted from the lowest at each wavevector.", "The phonons' mesh has 343 wavevectors, and a listed mode's share of the heat is that of all its equivalent wavevectors together. The modes nearest Γ also stand for the longer waves that the mesh misses, so their shares, and those of the lowest frequencies, depend on the mesh.", "Tunnelling between branches is in the conductivity, and is left out of the shares of the heat and of the medians.", "The grains' walls are taken to scatter every phonon.", "An element's sites are numbered in the order in which the structure lists them.", "The heat capacity and the diffusivity too are the vibrations' alone.", "Wavevectors q are in the reciprocal axes of the conventional cell.", "The remaining notes are on the crystal's structure and ground state.", "r²SCAN can choose the wrong magnetic order, or give one to a crystal that really has none."], "caution": "The crystal's structure or ground state is in some doubt; see the notes after the results.", "structure": {"cell": {"a": 7.291}, "sites": [["La", "2a", 0, 0, 0], ["Cu", "6b", 0, 0.5, 0.5], ["Cu", "8c", 0.25, 0.25, 0.25], ["O", "24g", 0, 0.1723, 0.3132]], "relaxed_in": "r²SCAN", "starting_structure": "a calculated one from the Alexandria database"}, "values": {"conductivity_W_per_m_K": 19, "isotopically_pure_conductivity_W_per_m_K": 19, "conductivity_in_100_nm_grains_W_per_m_K": 8.9, "frequency_below_which_heat_is_carried_in_100_nm_grains_cm-1": {"50%": 106, "90%": 248}, "percent_of_heat_by_the_lowest_three_branches_in_100_nm_grains": 68, "lattice_thermal_diffusivity_mm2_per_s": 5.8, "isochoric_heat_capacity_MJ_per_m3_K": 3.27, "heat_carriers": {"median_free_path_nm": 120, "median_speed_km_per_s": 3.6, "median_lifetime_ps": 23, "percent_of_heat_capacity_that_carries_half_the_heat": 0.53}, "frequency_below_which_heat_is_carried_cm-1": {"50%": 66, "90%": 200}, "percent_of_heat_by_frequency_cm-1": {"0 to 50": 27, "50 to 75": 29, "75 to 100": 13, "100 to 125": 14, "125 to 150": 3, "150 to 175": 2, "175 to 200": 2, "200 to 225": 3, "225 to 250": 2, "over 250": 5}, "percent_of_heat_by_branch": {"1": 35, "2": 20, "3": 29, "4": 1, "5": 0, "6": 0, "7 to 60": 14}, "modes_that_carry_the_most_heat": [{"branch": 1, "at": "q = (1/7, 1/7, 0)", "equivalent_wavevectors": 12, "frequency_cm-1": 34, "speed_km_per_s": 3.6, "lifetime_ps": 170, "percent_of_heat": 16.2}, {"branch": 3, "at": "q = (1/7, 1/7, 0)", "equivalent_wavevectors": 12, "frequency_cm-1": 64, "speed_km_per_s": 6.7, "lifetime_ps": 46, "percent_of_heat": 15.0}, {"branch": 3, "at": "q = (2/7, 1/7, 1/7)", "equivalent_wavevectors": 24, "frequency_cm-1": 107, "speed_km_per_s": 5.8, "lifetime_ps": 22, "percent_of_heat": 7.9}, {"branch": 1, "at": "q = (2/7, 0, 0)", "equivalent_wavevectors": 6, "frequency_cm-1": 48, "speed_km_per_s": 3.6, "lifetime_ps": 96, "percent_of_heat": 3.9}, {"branch": 2, "at": "q = (1/7, 1/7, 0)", "equivalent_wavevectors": 12, "frequency_cm-1": 35, "speed_km_per_s": 3.8, "lifetime_ps": 33, "percent_of_heat": 3.4}, {"branch": 2, "at": "q = (2/7, 1/7, 1/7)", "equivalent_wavevectors": 24, "frequency_cm-1": 60, "speed_km_per_s": 3.6, "lifetime_ps": 23, "percent_of_heat": 3.2}, {"branch": 1, "at": "q = (2/7, 1/7, 1/7)", "equivalent_wavevectors": 24, "frequency_cm-1": 59, "speed_km_per_s": 3.5, "lifetime_ps": 23, "percent_of_heat": 3.2}, {"branch": 2, "at": "q = (2/7, 0, 0)", "equivalent_wavevectors": 6, "frequency_cm-1": 48, "speed_km_per_s": 3.6, "lifetime_ps": 79, "percent_of_heat": 3.2}], "heat_capacity_weighted_anharmonic_linewidth_percent_of_frequency": 0.88, "cubic_forces_at_classical_thermal_displacements_percent_of_harmonic": 14, "four_phonon_percent_of_heat_carrying_phonons_scattering": 3, "tunnelling_percent_of_conductivity": 3}, "ground_state": {"method": "r²SCAN", "program": "dft", "energy_above_hull_meV_per_atom": 4, "magnetic_order": "antiferromagnetic"}, "notes_on_the_results": {"notes": ["The isotopes' scattering is by Tamura's formula, with each atom's density of modes from our own sum over 16,666 wavevectors, in place of phono3py's widths. The Boltzmann equation's time includes two further solutions that were made as checks.", "The conductivity may not be converged, since the mesh of phonons has only 343 wavevectors.", "The conductivity would be 3% higher without four-phonon scattering, and unchanged in the relaxation-time approximation.", "Our own correction for the longest sound waves, which phono3py's mesh samples poorly, gives 18% of the conductivity.", "Tunnelling isn't calculated again for the mean values without four-phonon scattering, with one isotope of each element and in grains, but is held at 0.54 W/(m K).", "By the fitted force constants, the lowest optical mode at Γ is 142 cm⁻¹, with 61% of its kinetic energy on La and 36% on Cu (23% on Cu1 and 13% on Cu2); and the lowest mode of the waves that double the cell, at N, is 99 cm⁻¹, moving the atoms mostly across the wavevector, with 49% of its kinetic energy on La, 31% on Cu (21% on Cu2 and 10% on Cu1) and 20% on O.", "A separate calculation of its harmonic spectrum, by frozen waves, found no imaginary mode at its own wavevectors.", "The remaining notes are on the crystal's structure and ground state.", "Without a U, the gap in r²SCAN of a compound with moments on an open d shell can be several times too narrow."]}, "run_times": {"this_property": ["Drawing of randomly displaced supercells: 3 s on 4 vCPUs (AMD EPYC).", "r²SCAN single point, 28 runs (spin-polarised): from 2.6 min (120 atoms, 18 k-points) to 8.9 min (160 atoms, 18 k-points) on 16 vCPUs (AMD EPYC), summing to 2.4 h.", "r²SCAN single point, 2 runs (200 atoms, 36 k-points, spin-polarised): 9.4 to 10 min each on 32 vCPUs (AMD EPYC).", "PBEsol+U single point, 6 runs (40 atoms, 32 k-points, spin-polarised): 25 to 83 s each on 4 vCPUs (AMD EPYC), summing to 6.3 min.", "PBEsol+U single point, 2 runs (40 atoms, spin-polarised): 14 s (5×5×5 k-mesh) and 18 s (128 k-points) on 16 vCPUs (AMD EPYC).", "PBEsol+U search for the lowest filling of the orbitals (40 atoms, 2×2×2 k-mesh, spin-polarised, light settings): 66 s on 4 vCPUs (AMD EPYC).", "PBEsol+U relaxation (40 atoms, 54 k-points, spin-polarised, 5 steps): 22 s on 16 vCPUs (AMD EPYC).", "PBEsol+U single point with band energies, 3 runs (40 atoms, 5×5×5 k-mesh, spin-polarised): from 22 s (bands at 33 k-points) to 33 s (bands at 37 k-points) on 16 vCPUs (AMD EPYC), summing to 78 s.", "PBEsol+U DFPT permittivity and Born charges with their ground state (40 atoms, 5×5×5 k-mesh, 10×10×10 k-mesh for the field's response in a reduced basis, spin-polarised): 7.9 min on 32 vCPUs (AMD EPYC).", "phono3py and FourPhonon, phonon Boltzmann transport with three-phonon scattering and randomly sampled four-phonon processes, after a fit of force constants to given forces (20 atoms, 343 three-phonon q-points): 2.2 min on 16 vCPUs (AMD EPYC).", "Together these used 55 vCPU-hours."]}}